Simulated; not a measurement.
{"formula": "Gd(NO3)(OH)2", "space_group": "P2_1", "property": "lattice thermal conductivity", "of": {"temperature_K": 600}, "method": {"name": "the phonons' Boltzmann equation with three-phonon, four-phonon and isotope scattering but none by spins, and wave-like tunnelling between branches, on forces from r²SCAN+rVV10", "program": "The DFT code, phono3py 4.13 and FourPhonon 1.3, with our own scripts for the force constants", "known_error": "In our tests near 300 K, some in PBEsol, crystals that were too anharmonic for this method or had imaginary modes came out at 0.3 to 4 times the measured value."}, "notes": ["An element's sites are numbered in the order in which the structure lists them.", "Wavevectors q are in the reciprocal axes of the conventional cell.", "The remaining notes are on the crystal's structure and ground state.", "The gap in r²SCAN+rVV10 is typically 20 to 30% too narrow, by our tests.", "r²SCAN+rVV10 can choose the wrong magnetic order, or give one to a crystal that really has none."], "caution": "Some of these results are doubtful; see the notes after them.", "values": {"conductivity_W_per_m_K": null}, "structure": {"cell": {"a": 6.245, "b": 3.71, "c": 7.663, "beta": 97}, "sites": [["Gd", "2a", 0.2362, 0, 0.4059], ["N", "2a", 0.28, 0.3772, 0.0686], ["H", "2a", 0.0999, 0.9968, 0.7613], ["H", "2a", 0.3337, 0.4795, 0.6909], ["O", "2a", 0.0229, 0.0049, 0.6437], ["O", "2a", 0.1546, 0.115, 0.0773], ["O", "2a", 0.3138, 0.5116, 0.9296], ["O", "2a", 0.3742, 0.4974, 0.2146], ["O", "2a", 0.3766, 0.4942, 0.574]], "relaxed_in": "r²SCAN+rVV10", "starting_structure": "a measured one from the Crystallography Open Database"}, "ground_state": {"method": "r²SCAN+rVV10", "program": "dft", "energy_above_hull_meV_per_atom": 0, "magnetic_order": "antiferromagnetic"}, "notes_on_the_results": {"notes": ["The conductivity isn't settled, since the calculation gives its phonons a mean width of 27.7% of their frequencies, counting none as over 100%, which is too wide for the method, whose limit is 8%. That width may be the method's error, since the crystal has stiff bonds, with phonons up to 3730 cm⁻¹, and where such bonds swing, as in a molecular ion, this method can overstate four-phonon scattering. Without four-phonon scattering, whose calculated rates are unsure once they are so high, the mean width would be 4.3%. The fitted force constants give no imaginary phonon.", "Much of the heat would pass by tunnelling between modes, which this method overestimates in a crystal of weakly bound layers, chains or molecules. The solution itself came to 1.48 W/(m K), as a mean over directions. That and the figures below may be far off, and count as no values. In our tests, crystals that were too anharmonic mostly came out at 0.4 to 0.9 times their measured conductivities, but CuI at 4 times. The force constants were fitted to the forces in 70 randomly displaced supercells, with Born charges found by perturbation theory with PBEsol, on the crystal as relaxed in that.", "By direction, the solution came to 1.30 W/(m K) along a, 1.38 along b and 1.76 along c. The lowest isn't settled, since much of it is tunnelling between modes, which this method overestimates across weakly bound layers or chains.", "The forces are those of the antiferromagnetic state that was calculated, at 0 K. Its spins then have less symmetry than the crystal, so the fit averages the force constants over their domains, and misses the harmonic forces by 0.5%. Heat that the spins carry is left out, and so is their scattering of phonons. That scattering would lower the lattice's part, above all where the spins are disordered. In our test at 300 K, MnF₂, MnO and MnTe, and NiO and Fe₂O₃ with a U, came out at 0.7 to 1.4 times their measured conductivities, but Cr₂O₃ at 3.4 times.", "The heat capacity is 3.35 MJ/(m³ K). In displacements as large as classical thermal motion's, the cubic forces are 20% of the harmonic ones. The strongest bonds set that figure, which says little of a loosely held atom. Over all the modes, most of which carry little heat, the phonons' widths are on average 27.7% of their frequencies, and would be 4.3% without four-phonon scattering. Four-phonon collisions make 34% of the scattering of those that carry the heat.", "Half of the heat is carried by phonons below 47 cm⁻¹, and nine tenths below 258, in a spectrum that reaches 3730 and whose widest gap runs from 1575 to 3692. Half is carried by free paths of over 6.9 nm, in modes that hold 0.41% of the heat capacity. Half is carried by phonons that are faster than 2.3 km/s, and half by those that live longer than 2.2 ps. These medians follow whichever modes still carry the heat, so more scattering can raise them.", "By frequency, in steps of 50 cm⁻¹ from zero, the shares of the heat are 54, 26, 7, 2, 1, 2, 3 and 3%, with 3% above 400. By branch, counted from the lowest at each wavevector, the first 6 carry 21, 28, 28, 2, 2 and 3%, and the other 48 together 15%.", "These are the 8 modes with the largest shares of the heat on this mesh of 385 wavevectors, each with its number of equivalent wavevectors, its frequency, speed and lifetime, and their joint share: branch 3 at q = (0, 1/11, 0), ×2, 42 cm⁻¹, 5.0 km/s, 5.3 ps, 5.4%; branch 3 at q = (1/7, 0, 0), ×2, 33 cm⁻¹, 4.1 km/s, 6.2 ps, 3.9%; branch 1 at q = (1/7, 0, 0), ×2, 17 cm⁻¹, 2.2 km/s, 19 ps, 3.7%; branch 3 at q = (1/7, 1/11, 0), ×4, 56 cm⁻¹, 4.5 km/s, 2.2 ps, 3.2%; branch 2 at q = (0, 1/11, 0), ×2, 27 cm⁻¹, 3.2 km/s, 7.4 ps, 3.1%; branch 2 at q = (1/7, 0, 0), ×2, 25 cm⁻¹, 3.1 km/s, 8.5 ps, 3.1%; branch 3 at q = (0, 0, 1/5), ×2, 39 cm⁻¹, 4.1 km/s, 3.7 ps, 2.8%; branch 2 at q = (0, 1/11, 1/5), ×4, 34 cm⁻¹, 2.7 km/s, 5.0 ps, 2.6%. The modes nearest Γ also stand for the longer waves that the mesh misses, so their shares, and those of the lowest frequencies, depend on the mesh. The four-phonon rates are sampled at random, so the lifetime and share of a mode that is scattered mostly that way can be far off.", "It would be 32% higher without four-phonon scattering, the same with one isotope of each element, and the same by relaxation times, which treat every collision as resisting the flow. Tunnelling between modes gives 63% of it, or 0.93 W/(m K), which is left out of the shares of the heat above. Our own correction for the longest sound waves, which phono3py's mesh samples poorly, gives 7% of the conductivity. In grains of 100 nm, whose walls scatter every phonon, it is 1.42 W/(m K), or 96% as much. That includes 0.93 W/(m K) of tunnelling, which was calculated again with the walls' scattering added to the modes' widths. Of the heat in those grains, tunnelling aside, half is carried below 50 cm⁻¹ and nine tenths below 291, and the lowest three branches carry 75%. Tunnelling isn't calculated again for the mean values without four-phonon scattering and with one isotope of each element, but is held at 0.93 W/(m K).", "By the fitted force constants, the lowest optical mode at Γ is 77 cm⁻¹, moving the atoms mostly along a, with 67% of its kinetic energy on O (44% on O3 and 17% on O2), 19% on Gd and 14% on N; and the lowest mode of the waves that double the cell, at q = (0, 0, 1/2), is 35 cm⁻¹, moving the atoms mostly along a, with 80% of its kinetic energy on Gd and 19% on O. Under 40 cm⁻¹ the fit can be off by tens of cm⁻¹, and can hide a weak instability. A mode can be low because its atoms are heavy, so these shares needn't show which atom is held most loosely.", "At 600 K its phonons are strongly damped. Heat then also shifts their frequencies, which is left out, and can change the value by a third or more. The widths and the four-phonon share may be too high, and the conductivity too low, since the crystal has stiff bonds, with phonons up to 3730 cm⁻¹, and where such bonds swing, as in a molecular ion, this method can overstate four-phonon scattering. Hydrogen's zero-point motion is large, and its effect on the force constants is left out. In our test, r²SCAN gave LiH 1.5 times its measured conductivity, and NaH 3 times a pressed pellet's.", "A separate calculation of its harmonic spectrum, by frozen waves, found no imaginary mode at its own wavevectors."]}, "run_times": {"this_property": ["Drawing of randomly displaced supercells: 5 s on 4 vCPUs (AMD EPYC).", "r²SCAN+rVV10 single point, 74 runs (spin-polarised): from 20 s (108 atoms, 4 k-points) to 2.5 min (180 atoms, 4 k-points) on 16 vCPUs, summing to 52 min.", "PBEsol single point (36 atoms, 36 k-points, spin-polarised): 17 s on 16 vCPUs (AMD EPYC).", "PBEsol relaxation, 2 runs (36 atoms, spin-polarised): 49 s (120 k-points, 2 steps) and 57 s (36 k-points, 10 steps) on 16 vCPUs (AMD EPYC).", "PBEsol single point with band energies, 3 runs (36 atoms, 120 k-points, spin-polarised): from 56 s (bands at 30 k-points) to 75 s (bands at 112 k-points) on 16 vCPUs (AMD EPYC), summing to 3.3 min.", "PBEsol DFPT permittivity and Born charges with their ground state (36 atoms, 36 k-points, further k-points of its own for the field's response, spin-polarised): 66 s on 16 vCPUs (AMD EPYC).", "phono3py and FourPhonon, phonon Boltzmann transport with three-phonon scattering and randomly sampled four-phonon processes, after a fit of force constants to given forces (18 atoms, 385 three-phonon q-points): 9.9 min on 16 vCPUs (AMD EPYC).", "Together these used 18 vCPU-hours."]}}